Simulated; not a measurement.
{"material": "amorphous SiO₂/largely crystalline HfO₂ with an oxide layer of 50% Ga and 50% Sc, at 3.6×10¹⁴ cations/cm²", "family": "thinner and thicker dipole layers between amorphous silica and largely crystalline hafnia", "design": {"dopant": "Sc", "codopant": "Ga", "share": 50, "cations": 4}, "added_cations_1e14_per_cm2": {"Ga": 1.81, "Sc": 1.81}, "method": "Learned potentials made this structure. NEP89 quenched the two films, and PET-MAD relaxed them, and then, with every mass set to 25 u, melted the middle of the stack at 5000 K, held it at 3200 K for 4.5 ps, cooled it to 1400 K in 9 ps and then to 100 K, and relaxed it. r²SCAN at 500 eV (PAW, Γ point, dipole correction) then relaxed it for up to 12 steps, towards 0.12 eV/Å. Atoms tagged 0 stayed where the potentials put them, and those tagged 2 moved as one body. The undoped stacks' and crystalline oxides' values were calculated beforehand in the DFT code, with the same PAW files. A threshold shift is the vacuum step of a blank, which is the same stack with a layer of HfO₂, less this stack's. The blank's layer has as many cations as this one. What HSE06 adds to the blank is taken from a blank with eight. No cell was tested for whether bonds still join the silica to the hafnia.", "check_against_measurements": "At this dose the method failed its check. With La, Al and Y, mean shifts from the blank were 0.165 V off, where predicting no shift gives 0.166, though the three came out in the measured order. From the stack with no layer, which wasn't the check's zero, they were 0.05 V off. The measured values were interpolated or scaled from other doses, and the other elements and quantities are unchecked at this one. No measured shift was compared for Ga. Measured with Sc alone, in other stacks: −0.05 V for a whole film of its oxide, with fixed charge taken out (Adachi et al., ECS Transactions 11(4), 157, 2007).", "limits": "There is no silicon channel, gate metal or fixed charge, and the layer was put at the interface by hand. The potentials have no explicit long-range electrostatics. PET-MAD's energies favour large dipoles more than r²SCAN's do, so it probably exaggerates differences between layers. The slab's free faces can set its gap. The melt's height is fixed by an assumed volume for each oxide, which the added thickness mostly repeats.", "note": "This is one small glass. Its step scatters from glass to glass by 0.6 to 1.2 V, depending on the layer, so only the mean of many is a prediction. A state's shares are as the DFT code divides it among the atoms, and another division would give other shares.", "zero_of_the_shifts": "The blank only adds HfO₂ to HfO₂, which should shift nothing, yet its vacuum step lies 0.21 ± 0.05 V from that of the stack with no layer, for an unknown cause. So the zero of these shifts is unsure by about that much, and those from the blank were mostly more negative than the measured ones. This layer's mean shift is negative from the blank and positive from the stack with no layer, so the calculation doesn't show which way it moves a threshold.", "threshold_shift_of_all_cells_V": {"mean": -0.055, "standard_error": 0.077, "cells": 127, "mean_from_the_stack_with_no_layer": 0.153}, "r2SCAN": {"vacuum_step_hafnia_less_silica_eV": -1.379, "slab_gap_eV": 3.981, "highest_filled_state_shares": {"O": 0.95, "Si": 0.0, "Hf": 0.05, "Ga": 0.0, "Sc": 0.0}, "lowest_empty_state_shares": {"O": 0.25, "Si": 0.01, "Hf": 0.18, "Ga": 0.0, "Sc": 0.55}, "threshold_shift_V": 0.716, "largest_force_left_eV_per_angstrom": 0.072, "dopants": {"Ga": {"effective_coordination_number": 3.4, "oxygen_bond_angstrom": 1.785, "share_of_its_oxygens_on_Si": 1.0, "share_of_its_oxygens_on_Hf": 0.14}, "Sc": {"effective_coordination_number": 4.72, "oxygen_bond_angstrom": 2.082, "share_of_its_oxygens_on_Si": 0.3, "share_of_its_oxygens_on_Hf": 0.8}}, "Si_O_Si_bridges": 40, "oxygens_on_one_Si": 16, "O_O_bonds": 0}, "structure_from_the_learned_potentials": {"cell_angstrom": [10.5, 10.5, 28.0], "elements": "O O O O O O O O O Si O O Si Si O Si Si Si O O O O O O O Si O O O O O Si O O O O O O O O O O Si Si Si O Si O O O Si O O O Si Si O O Si Si Si O Si O Si Si O O Si O Si Si O Hf O O Hf Hf Hf O O Hf Hf O O O O Hf O O O O Hf Hf Hf Hf Hf O O O O Hf Hf O O O Hf O Hf O O O Hf Hf O O Hf O O Hf O Hf O O O Hf Hf O O O O O O Hf O O O O O O O O O O O Ga Sc O Sc O O O Ga O", "tags": "0110111011010100010100100010011100100001110011011111110100010000010011112111221212211112112211111122211222221222112122222212122111112212221211111111111111", "positions_angstrom": [[2.528, 2.356, 7.968], [3.685, 3.398, 15.31], [3.817, 2.169, 13.157], [9.384, 2.866, 5.695], [5.558, 8.766, 15.041], [8.848, 2.251, 12.576], [1.488, 0.19, 16.908], [5.701, 1.542, 8.353], [4.558, 1.508, 10.736], [2.429, 8.345, 9.872], [9.777, 0.232, 5.965], [3.27, 7.974, 13.695], [1.121, 2.605, 8.742], [2.245, 9.376, 16.318], [4.651, 5.591, 5.426], [5.046, 5.304, 8.58], [5.757, 1.38, 6.741], [10.023, 9.654, 9.952], [10.267, 6.33, 7.781], [4.649, 10.19, 12.923], [6.161, 8.542, 8.083], [0.676, 4.146, 8.586], [6.322, 8.674, 10.593], [8.3, 8.687, 6.413], [2.06, 7.514, 8.566], [2.782, 2.344, 6.349], [6.44, 6.212, 14.567], [6.246, 7.569, 5.64], [6.214, 5.723, 7.548], [1.1, 9.236, 10.06], [3.9, 9.016, 9.591], [9.887, 3.132, 13.459], [2.756, 3.814, 5.662], [6.211, 10.37, 6.266], [7.008, 2.176, 10.705], [10.495, 1.789, 7.901], [9.468, 9.701, 8.42], [2.093, 6.323, 6.256], [4.251, 1.66, 6.127], [5.094, 6.846, 12.33], [1.414, 2.47, 10.292], [9.027, 8.606, 10.724], [6.706, 8.83, 6.586], [8.045, 3.649, 6.282], [6.553, 6.498, 12.99], [2.784, 8.376, 17.462], [3.29, 5.213, 6.244], [7.626, 10.396, 12.055], [3.289, 9.987, 15.236], [4.92, 6.629, 9.51], [4.265, 9.242, 14.174], [5.39, 3.932, 9.479], [9.972, 0.536, 10.766], [2.646, 7.408, 11.188], [1.117, 7.121, 7.295], [3.876, 0.914, 12.091], [1.428, 1.684, 5.701], [7.371, 4.934, 5.453], [9.78, 4.975, 8.547], [7.468, 1.502, 12.139], [6.162, 5.963, 5.943], [6.855, 2.518, 6.305], [9.676, 9.382, 6.849], [8.59, 4.231, 7.722], [10.389, 1.69, 6.269], [5.329, 8.219, 9.42], [3.717, 4.89, 7.774], [0.492, 8.458, 6.603], [7.631, 8.884, 11.509], [9.178, 5.396, 9.96], [5.638, 2.323, 9.791], [3.511, 6.905, 12.435], [3.47, 9.166, 22.575], [10.424, 4.269, 16.512], [9.128, 3.18, 17.675], [6.425, 1.759, 13.331], [1.721, 2.766, 22.144], [1.722, 8.015, 22.142], [5.36, 2.174, 14.913], [6.973, 6.725, 22.511], [1.349, 5.892, 16.844], [3.47, 5.351, 21.044], [5.221, 8.014, 22.143], [9.904, 4.614, 12.791], [5.869, 8.049, 17.55], [5.552, 0.807, 16.471], [7.315, 5.566, 18.883], [10.475, 0.101, 21.043], [0.012, 8.204, 18.52], [10.478, 5.626, 18.922], [10.469, 3.916, 22.568], [5.22, 9.481, 20.755], [6.818, 9.58, 16.857], [5.37, 6.793, 16.12], [5.164, 1.421, 18.455], [1.857, 1.518, 18.418], [2.518, 3.676, 13.691], [8.811, 5.547, 16.723], [10.472, 6.727, 22.51], [3.472, 1.476, 22.517], [1.722, 4.23, 20.753], [8.872, 6.781, 18.403], [3.263, 4.517, 17.143], [8.723, 9.485, 20.751], [1.723, 1.503, 20.562], [8.724, 6.756, 20.556], [8.721, 2.764, 22.137], [10.472, 9.168, 22.568], [8.554, 1.489, 18.441], [6.968, 3.914, 22.564], [5.218, 1.502, 20.556], [6.972, 1.475, 22.508], [7.245, 4.241, 17.324], [1.668, 6.998, 18.518], [5.221, 6.753, 20.559], [3.461, 0.346, 18.915], [5.219, 2.764, 22.138], [8.72, 4.233, 20.749], [8.727, 1.505, 20.555], [10.471, 5.35, 21.042], [1.724, 6.752, 20.559], [6.971, 0.098, 21.042], [10.432, 0.631, 18.838], [3.471, 3.917, 22.57], [2.865, 5.519, 12.975], [6.97, 5.35, 21.042], [3.471, 0.099, 21.048], [5.328, 5.046, 17.128], [0.998, 8.534, 15.625], [3.548, 6.19, 15.725], [3.153, 5.56, 18.834], [6.875, 0.077, 18.767], [1.724, 9.479, 20.751], [8.722, 8.017, 22.139], [8.428, 8.32, 17.023], [3.471, 6.725, 22.514], [10.472, 1.475, 22.514], [5.219, 4.231, 20.748], [3.757, 2.754, 18.09], [6.972, 9.166, 22.568], [1.214, 4.662, 14.824], [1.441, 3.234, 17.412], [0.889, 2.462, 13.082], [8.576, 0.348, 16.784], [6.661, 3.326, 15.635], [8.684, 4.974, 11.562], [1.809, 6.63, 14.996], [7.529, 7.781, 12.706], [10.097, 9.534, 17.107], [9.671, 3.124, 15.036], [6.782, 2.67, 18.518], [2.413, 0.304, 11.899], [0.939, 1.268, 11.514], [7.055, 5.202, 12.176]]}, "structure_after_r2SCAN": {"cell_angstrom": [10.5, 10.5, 28.0], "elements": "O O O O O O O O O Si O O Si Si O Si Si Si O O O O O O O Si O O O O O Si O O O O O O O O O O Si Si Si O Si O O O Si O O O Si Si O O Si Si Si O Si O Si Si O O Si O Si Si O Hf O O Hf Hf Hf O O Hf Hf O O O O Hf O O O O Hf Hf Hf Hf Hf O O O O Hf Hf O O O Hf O Hf O O O Hf Hf O O Hf O O Hf O Hf O O O Hf Hf O O O O O O Hf O O O O O O O O O O O Ga Sc O Sc O O O Ga O", "tags": "0110111011010100010100100010011100100001110011011111110100010000010011112111221212211112112211111122211222221222112122222212122111112212221211111111111111", "positions_angstrom": [[2.528, 2.356, 7.968], [3.413, 3.584, 15.246], [3.635, 2.431, 13.024], [9.384, 2.866, 5.695], [5.229, 8.985, 15.049], [8.707, 2.32, 12.545], [1.08, 0.458, 16.761], [5.701, 1.542, 8.353], [4.432, 1.58, 10.681], [2.39, 8.415, 9.83], [9.777, 0.232, 5.965], [3.055, 8.183, 13.62], [1.121, 2.605, 8.742], [1.842, 9.633, 16.194], [4.651, 5.591, 5.426], [5.046, 5.304, 8.58], [5.757, 1.38, 6.741], [9.979, 9.699, 9.958], [10.267, 6.33, 7.781], [4.488, 10.432, 12.957], [6.161, 8.542, 8.083], [0.676, 4.146, 8.586], [6.276, 8.722, 10.589], [8.3, 8.687, 6.413], [2.06, 7.514, 8.566], [2.782, 2.344, 6.349], [6.154, 6.411, 14.588], [6.246, 7.569, 5.64], [6.214, 5.723, 7.548], [1.068, 9.316, 10.02], [3.876, 9.051, 9.554], [9.693, 3.235, 13.442], [2.756, 3.814, 5.662], [6.211, 10.37, 6.266], [6.92, 2.175, 10.679], [10.495, 1.789, 7.901], [9.468, 9.701, 8.42], [2.093, 6.323, 6.256], [4.251, 1.66, 6.127], [4.944, 6.985, 12.326], [1.381, 2.47, 10.296], [8.972, 8.678, 10.768], [6.706, 8.83, 6.586], [8.045, 3.649, 6.282], [6.388, 6.627, 13.014], [2.353, 8.651, 17.37], [3.29, 5.213, 6.244], [7.516, 10.455, 12.108], [2.934, 10.214, 15.143], [4.914, 6.644, 9.499], [3.972, 9.472, 14.145], [5.372, 3.95, 9.475], [9.871, 0.591, 10.747], [2.55, 7.489, 11.147], [1.117, 7.121, 7.295], [3.71, 1.099, 12.053], [1.428, 1.684, 5.701], [7.371, 4.934, 5.453], [9.78, 4.975, 8.547], [7.329, 1.56, 12.142], [6.162, 5.963, 5.943], [6.855, 2.518, 6.305], [9.676, 9.382, 6.849], [8.59, 4.231, 7.722], [10.389, 1.69, 6.269], [5.303, 8.238, 9.409], [3.717, 4.89, 7.774], [0.492, 8.458, 6.603], [7.56, 8.956, 11.532], [9.146, 5.386, 9.954], [5.569, 2.34, 9.768], [3.364, 7.056, 12.44], [3.011, 9.441, 22.455], [10.03, 4.525, 16.447], [8.727, 3.43, 17.611], [6.261, 1.887, 13.286], [1.262, 3.041, 22.025], [1.262, 8.29, 22.023], [5.107, 2.388, 14.799], [6.513, 7.0, 22.392], [0.889, 6.19, 16.716], [3.011, 5.626, 20.925], [4.762, 8.289, 22.024], [9.737, 4.709, 12.76], [5.539, 8.244, 17.537], [5.161, 1.059, 16.368], [6.874, 5.836, 18.766], [10.015, 0.376, 20.924], [-0.422, 8.474, 18.384], [10.033, 5.898, 18.8], [10.009, 4.191, 22.449], [4.76, 9.756, 20.636], [6.408, 9.806, 16.79], [5.017, 7.001, 16.105], [4.725, 1.67, 18.339], [1.425, 1.763, 18.305], [2.271, 3.862, 13.652], [8.393, 5.787, 16.621], [10.012, 7.002, 22.391], [3.013, 1.751, 22.398], [1.262, 4.505, 20.633], [8.428, 7.049, 18.275], [2.844, 4.751, 17.04], [8.264, 9.76, 20.632], [1.264, 1.778, 20.443], [8.265, 7.031, 20.437], [8.262, 3.039, 22.018], [10.013, 9.443, 22.449], [8.125, 1.731, 18.326], [6.509, 4.189, 22.444], [4.758, 1.777, 20.437], [6.513, 1.75, 22.388], [6.848, 4.474, 17.248], [1.227, 7.268, 18.402], [4.762, 7.028, 20.44], [3.017, 0.599, 18.8], [4.76, 3.04, 22.018], [8.261, 4.508, 20.63], [8.267, 1.78, 20.436], [10.011, 5.625, 20.923], [1.264, 7.027, 20.44], [6.512, 0.373, 20.922], [10.0, 0.872, 18.714], [3.012, 4.192, 22.451], [2.657, 5.714, 13.0], [6.511, 5.625, 20.923], [3.012, 0.374, 20.929], [4.922, 5.236, 17.05], [0.633, 8.78, 15.464], [3.17, 6.477, 15.709], [2.702, 5.817, 18.707], [6.433, 0.322, 18.679], [1.265, 9.754, 20.631], [8.263, 8.292, 22.02], [8.038, 8.564, 16.864], [3.012, 7.0, 22.395], [10.012, 1.75, 22.395], [4.759, 4.506, 20.629], [3.322, 3.0, 18.003], [6.512, 9.441, 22.448], [0.972, 4.817, 14.807], [1.029, 3.507, 17.353], [0.696, 2.56, 13.099], [8.134, 0.592, 16.68], [6.353, 3.574, 15.524], [8.512, 5.08, 11.535], [1.456, 6.852, 14.887], [7.425, 7.863, 12.735], [9.682, 9.793, 16.954], [9.399, 3.271, 15.004], [6.354, 2.903, 18.407], [2.269, 0.417, 11.944], [0.782, 1.356, 11.551], [6.91, 5.324, 12.215]]}, "run_times": ["melt and quench of 2 cells with the learned potential PET-MAD, 64 runs (154 atoms): 1,962 to 5,348 s each on 4 vCPUs (AMD EPYC, Intel Xeon).", "r²SCAN relaxation, 128 runs (154 atoms): 89 to 797 s each on 16 vCPUs (AMD EPYC, Intel Xeon).", "HSE06 single point, 4 runs (154 atoms): 390 to 873 s each on 16 vCPUs (AMD EPYC, Intel Xeon)."]}